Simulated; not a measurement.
{"formula": "Rb2AcF6", "space_group": "Immm", "property": "Bader charges", "method": {"name": "r²SCAN, with Bader's analysis of the density", "program": "our DFT code", "known_error": "In our tests on over 100 crystals, our DFT code's and VASP's mean charges of an element differed by 0.01 e in the median, and by about 0.3 e at most, in perchlorates, where our DFT code's match a calculation with all the electrons."}, "notes": ["Sites are numbered by element in the order of the structure's list, and are given only where an element's atoms differ by 0.05 e or more.", "A Bader charge is not an oxidation state: in a salt it's usually smaller, and in an alloy it also counts how the atoms share the space.", "Our own script averages the atoms' charges, and gives any maximum of the density on a bond between two like atoms of a non-metal or metalloid to those atoms.", "Electrons between the atoms, as in an electride, count as an atom's unless the density has a maximum there.", "The values leave out spin–orbit coupling.", "The remaining notes are on the crystal's structure and ground state.", "The ground state's two gaps alone don't show whether spin–orbit coupling has inverted the bands.", "r²SCAN can give a metal moments that are too large, or that the real one lacks, and can choose the wrong order."], "caution": "The crystal's structure or ground state is in some doubt; see the notes after the results.", "values": {"mean_charges_e": {"Rb": 0.92, "Ac": 2.52, "F": -0.73}, "charges_of_unlike_sites_e": {"F1": -0.79, "F2": -0.69}, "mean_basin_volumes_Å3": {"Rb": 25.4, "Ac": 20.9, "F": 17.0}}, "structure": {"cell": {"a": 4.38, "b": 6.413, "c": 13.215}, "sites": [["Rb", "4i", 0, 0, 0.3349], ["Ac", "2a", 0, 0, 0], ["F", "4h", 0, 0.2941, 0.5], ["F", "8l", 0, 0.2225, 0.1463]], "relaxed_in": "r²SCAN", "starting_structure": "a calculated one from the Alexandria database"}, "ground_state": {"method": "r²SCAN", "program": "our DFT code", "energy_above_hull_meV_per_atom": 101, "magnetic_order": "ferromagnetic", "kind_of_order_is_decided_in_this_method": false}, "notes_on_the_results": {"notes": ["The basins leave out 6% of the cell, where the density is under 0.001 electrons per bohr³.", "The remaining notes are on the crystal's structure and ground state.", "Another structure of this formula, one built by analogy with a form of Rb₂TbF₆, in space group C2/c, lies 40 meV per atom below the crystal.", "The magnetic order is undecided, since the lowest states are too close to rank with confidence.", "The crystal's carriers and moments are those of holes in its anions' p bands. A functional without exact exchange spreads such holes too far, and so can a hybrid on the same symmetric structure. A real crystal would probably trap them, on single anions or in bonds between two, and not be a magnetic metal."]}, "run_times": {"this_property": ["Our DFT code, r²SCAN single point with Bader charges (9 atoms, 480 k-points, spin-polarised): 2.4 min on 16 vCPUs (Intel Xeon)."]}}